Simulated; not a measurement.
{"formula": "YCrTeO6", "space_group": "P-31c", "property": "relaxed structure and formation energy", "method": {"name": "r²SCAN+U (U = 1 eV on Cr)", "program": "dft", "known_error": "On oxides and halides with a U in our tests, it missed measured formation enthalpies by 0.03 eV per atom and volumes by 1% on average. Its competing phases and elements may have used any of our builds. Put on one zero, their energies agreed within 0.13 meV per atom in nine of ten, but about one magnetic run in fifty ended in another state."}, "notes": ["A learned potential took the relaxation's first steps, and DFT finished it. No distortion of lower symmetry was looked for, except any that an order of spins or orbitals brings, so the crystal may be unstable against one.", "The values with spin–orbit coupling rest on a further run, with no atom moved and the spins started along c. All the others leave it out.", "The hull is built from a list of measured and predicted phases of these elements, in the same method. Most of those were relaxed by a learned potential and then loosely by DFT, which in a few left the potential's cell as it was.", "The energies of the metals with a U, and of O₂, F₂ and Cl₂, each have a shift that is fitted to measured formation enthalpies.", "The relaxed crystal is itself among the listed phases, one from the Materials Project.", "Its gap is called direct or indirect in the zone of the magnetic cell, which is twice as large as the crystal's primitive cell and folds its bands.", "In our tests on oxides, the gap in r²SCAN with a U missed measured ones by 0.5 eV on average, and was about as often too wide as too narrow.", "r²SCAN+U can choose the wrong magnetic order, or give one to a crystal that really has none."], "caution": "Some of these results are doubtful; see the notes after them.", "values": {"formation_energy_eV_per_atom": -2.412, "energy_above_hull_meV_per_atom": 0, "band_gap_eV": 3.23, "gap_is_direct": false, "least_direct_gap_eV": 3.35, "density_g_per_cm3": 5.48, "volume_Å3_per_atom": 12.27, "magnetic_order": "antiferromagnetic", "kind_of_order_is_decided_in_this_method": true, "net_moment_μB_per_formula_unit": 0.0, "formation_energy_with_spin_orbit_eV_per_atom": -2.404, "band_gap_with_spin_orbit_eV": 3.24, "dimensions_of_bonding": 3, "is_polar": false, "nearest_neighbours_Å": {"Te–O": 1.93, "Cr–O": 1.99, "Y–O": 2.3}, "neighbours": {"Y": "6 O at 2.30 Å [YO₆ octahedron]", "Cr": "6 O at 1.99 Å [CrO₆ octahedron, angles 80 to 94°]", "Te": "6 O at 1.93 Å [TeO₆ octahedron, angles 83 to 92°]", "O": "1 Te at 1.93 Å, 1 Cr at 1.99 Å (Te–O–Cr 98°) and 1 Y at 2.30 Å"}, "shortest_distances_of_other_pairs_Å": {"Y–Cr": 3.83}, "lowest_mixture_of_other_formulas": [{"formula": "Cr2TeO6", "space_group": "P4_2/mnm", "share_of_atoms": 0.5, "formation_energy_eV_per_atom": -1.906}, {"formula": "Y2TeO6", "space_group": "P2_12_12_1", "share_of_atoms": 0.5, "formation_energy_eV_per_atom": -2.888, "structure_is_from": "the Materials Project"}], "energy_above_that_mixture_meV_per_atom": -15}, "structure": {"cell": {"a": 5.121, "c": 9.728}, "sites": [["Y", "2b", 0, 0, 0], ["Cr", "2c", "1/3", "2/3", 0.25], ["Te", "2d", "2/3", "1/3", 0.25], ["O", "12i", 0.009, 0.3655, 0.6403]], "relaxed_in": "r²SCAN+U (U = 1 eV on Cr)", "before_relaxation": {"source": "a calculated one from the Materials Project", "space_group": "P-31c", "cell": {"a": 5.191, "c": 9.835}, "sites": [["Y", "2b", 0, 0, 0], ["Cr", "2c", "1/3", "2/3", 0.25], ["Te", "2d", "2/3", "1/3", 0.25], ["O", "12i", 0.0099, 0.3653, 0.6397]]}}, "measured": ["The measured magnetic order is antiferromagnetic (quoted by Zvereva et al., Materials, 2021).", "A real order can be non-collinear, or repeat over a longer distance than any of the few arrangements that are calculated."], "notes_on_the_results": {"notes": ["Through its 6 O, Y shares corners with 6 Cr and 6 Te. Through its 6 O, Cr shares edges with 3 Te, and corners with 6 Y. Through its 6 O, Te shares edges with 3 Cr, and corners with 6 Y.", "The formation energy is relative to hcp Y (ferromagnetic in r²SCAN, unlike the real metal; the moments lower that metal by about 40 meV per Y atom), Cr's fitted energy, trigonal Te and O₂'s fitted energy.", "Learned potentials relaxed some other structures of this formula and put them higher, and DFT didn't calculate them, so one may still be lower.", "Occupations of the d shells' natural orbitals, out of 1 for each spin, with U = 1 eV on Cr: Cr, majority 0.98 × 3, 0.30 × 2 and minority 0.24 × 2, 0.09 × 2, 0.08."]}, "run_times": {"relaxation_and_ground_state": ["r²SCAN+U single point, 6 runs (18 atoms): from 7 s (48 k-points, spin-polarised) to 14 s (96 k-points, spin-polarised, light settings) on 4 vCPUs (AMD EPYC), summing to 61 s.", "r²SCAN+U single point, 6 runs (spin-polarised): from 8 s (18 atoms, 256 k-points) to 39 s (36 atoms, 128 k-points) on 16 vCPUs, summing to 2.1 min.", "r²SCAN+U relaxation (18 atoms, 48 k-points, spin-polarised, 6 steps): 11 s on 16 vCPUs (AMD EPYC).", "r²SCAN+U single point with band energies, 4 runs (36 atoms, spin-polarised): from 21 s (16 k-points, bands at 12 k-points) to 76 s (128 k-points, bands at 46 k-points) on 16 vCPUs (AMD EPYC), summing to 3.1 min.", "r²SCAN+U+SOC single point with band energies (36 atoms, 16 k-points, bands at 12 k-points): 3.4 min on 16 vCPUs (AMD EPYC).", "Together these used 2.4 vCPU-hours."]}}